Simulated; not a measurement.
{"formula": "La4SiAsTe2", "space_group": "P2/m", "property": "optical response and colour of a metal", "method": {"name": "r²SCAN+rVV10", "program": "dft", "known_error": "In our tests on 21 metals, its reflectance near 633 nm missed the measured one by 4 percentage points in the median, but by 19 to 28 in copper, TiN and AuAl₂, and in an earlier test by 38 in VN."}, "notes": ["The spectrum is that of independent particles, without local fields or spin–orbit coupling. The free electrons' damping isn't calculated, but taken as 0.1 eV. The transitions between bands are smeared by 0.1 eV, and their lifetimes, which would smooth peaks and dips, are left out.", "A reflectance is a flat surface's at normal incidence, and the colour is that of its mirror reflection in daylight. They and ε are means over polarisations. The film is free-standing and has that mean ε, and the sunlight is AM1.5G. The sphere is far smaller than the wavelength, and a value for a range is a mean over photon energy. The dip is the lowest clear local minimum from 390 to 750 nm, and its place is only rough.", "r²SCAN+rVV10 misplaces the f levels of La, so the transitions from or to them are unreliable.", "The lowest plasmon is taken as the first energy at which ε₁ rises through zero with an ε₂ under 2, or under 5 if that zero is sharp. The strongest peak of energy loss can lie far higher."], "structure": {"cell": {"a": 7.707, "b": 4.451, "c": 7.875, "beta": 108.97}, "sites": [["La", "2m", 0.2562, 0, 0.7763], ["La", "2n", 0.239, 0.5, 0.2243], ["Si", "1a", 0, 0, 0], ["As", "1e", 0.5, 0.5, 0], ["Te", "1f", 0, 0.5, 0.5], ["Te", "1g", 0.5, 0, 0.5]], "relaxed_in": "r²SCAN+rVV10", "starting_structure": "a calculated one from the Alexandria database"}, "values": {"unscreened_plasma_energy_of_free_electrons_eV": 3.06, "least_unscreened_plasma_energy_over_polarisations_eV": 2.89, "polarisation_of_plasmon_and_onset": "none, as they are those of the mean ε", "lowest_plasmon_eV": 0.85, "interband_onset_eV": null, "width_of_clear_window_above_plasmon_eV": 0.08, "reflectance_percent": {"450 nm": 33, "550 nm": 30, "633 nm": 27, "650 nm": 27}, "permittivity_at_633_nm": {"ε1": 6.5, "ε2": 5.4}, "dip_in_reflectance": {"wavelength_nm": 630, "reflectance_percent": 27}, "interband_ε2": {"0.5 eV": 0.68, "0.75 eV": 0.41, "1 eV": 1.6, "1.25 eV": 6.0, "1.5 eV": 7.4, "2 eV": 5.2, "3 eV": 8.3, "5 eV": 8.9}, "colour_CIELAB": {"L*": 61, "a*": -3, "b*": -5, "C*": 6}, "sunlight_absorbed_by_an_opaque_piece_percent": 66, "daylight_through_a_10_nm_film_percent": 51, "width_of_hyperbolic_range_eV": 0.0, "absorption_of_a_small_sphere_in_water_um2_per_um3": {"400 to 700 nm": 11, "700 to 1350 nm": 6.0}, "mean_interband_ε2_from_800_to_2500_nm": 3.2}, "ground_state": {"method": "r²SCAN+rVV10", "program": "dft", "energy_above_hull_meV_per_atom": 0, "magnetic_order": "none"}, "notes_on_the_results": {"notes": ["The free electrons' plasma energy is 3.06 eV (3.2 along b, 3.1 along a and 2.9 perpendicular to the ab plane). With the transitions between bands, the lowest plasmon lies at 0.85 eV, where the mean ε₁ rises through zero and ε₂, with the free electrons' part, is 2.2. With such a loss a zero counts only if its width is under a fifth of its energy, and this one's width is 0.11 eV, which depends on the assumed damping.", "Up to 8 eV, the mean ε₂ of the transitions between bands has local peaks of 7.5 at 1.6 eV, 8.4 at 2.9 eV and 9.9 at 4.2 eV. It is already over 1 at 0.3 eV, the lowest energy that is looked at, so no onset is given. But it falls under 1 higher up. Counting only energies below 5 eV, it stays there longest from 0.45 eV, and that stretch ends at 0.93 eV. It stays under 1 from the plasmon up to 0.93 eV, which is a clear window of 0.08 eV, less than the transitions are smeared by.", "At 633 nm, depending on the polarisation, the reflectance runs from 25 to 29%, a contrast of 4 points.", "Between 0.5 and 5 eV, a small sphere of it in water absorbs with its most prominent peak at 0.78 eV, where its cross-section for each volume is 26 μm² per μm³ and ε is −4.1 + 2.4i for the polarisation that absorbs most. By 5 eV that cross-section has risen further, to 44. The sphere's plasmon needs ε₁ near −3.5 and a small ε₂.", "From 5.48 eV to 5.89 eV, ε₁ is negative for one polarisation and positive for another, and that is the widest of several such stretches. But to count as hyperbolic it has to be larger in size than ε₂ in both, and no such range is 0.05 eV wide. Within that stretch it comes nearest at 5.76 eV, where ε is −0.61 + 7.6i nearly perpendicular to the ab plane and 0.71 + 8.4i at 3° from a."]}, "run_times": {"this_property": ["r²SCAN+rVV10 single point with independent-particle optics (8 atoms, 240 k-points, 117 empty bands, k·p interpolation between the k-points): 15 min on 16 vCPUs (AMD EPYC)."]}}